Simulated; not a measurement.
{"formula": "BaGdAgSe2S", "space_group": "Cmcm", "property": "magnetic ground state among collinear orders", "method": {"name": "r²SCAN+rVV10", "program": "dft", "known_error": "On compounds whose moments are Gd's in our tests, it told rightly whether a magnet has a net moment or is an antiferromagnet in 74 of 88, and gave a net moment to 14 of the 68 antiferromagnets. Its competing phases and elements may have used any of our builds. Put on one zero, their energies agreed within 0.13 meV per atom in nine of ten, but about one magnetic run in fifty ended in another state."}, "notes": ["The moments are spins alone, and a site's is that within a sphere whose radius is about 0.4 of its atom's shortest bond.", "The gap in r²SCAN+rVV10 is typically 20 to 30% too narrow, by our tests."], "caution": "Some of these results are doubtful; see the notes after them.", "structure": {"cell": {"a": 4.24, "b": 13.964, "c": 10.488}, "sites": [["Ag", "4c", 0, 0.4722, 0.25], ["Ba", "4c", 0, 0.741, 0.25], ["Gd", "4a", 0, 0, 0], ["Se", "8f", 0, 0.3603, 0.0507], ["S", "4c", 0, 0.0738, 0.25]], "relaxed_in": "r²SCAN+rVV10", "starting_structure": "a calculated one from the Open Quantum Materials Database"}, "values": {"magnetic_order": "antiferromagnetic", "kind_of_order_is_decided_in_this_method": true, "net_moment_μB_per_formula_unit": 0.0, "site_moments_μB": {"Gd": [6.97, -6.97]}, "list_of_orders": [{"order": "the ground state's order (spins opposed in all of the Gd–Gd pairs at 4.24 Å, none at 5.24 Å and half at 7.30 Å)", "energy_meV_per_magnetic_atom": -0.9}, {"order": "spins opposed in all of the Gd–Gd pairs at 4.24 Å, half at 5.24 Å and half at 7.30 Å", "energy_meV_per_magnetic_atom": -0.8}, {"order": "spins opposed in all of the Gd–Gd pairs at 4.24 Å, all at 5.24 Å and half at 7.30 Å", "energy_meV_per_magnetic_atom": -0.7}, {"order": "spins opposed in none of the Gd–Gd pairs at 4.24 Å, all at 5.24 Å and all at 7.30 Å", "energy_meV_per_magnetic_atom": -0.3}, {"order": "parallel spins", "energy_meV_per_magnetic_atom": 0}]}, "ground_state": {"method": "r²SCAN+rVV10", "program": "dft", "energy_above_hull_meV_per_atom": 0}, "notes_on_the_results": {"notes": ["By their coarse meshes of k-points, the list's energies can be several meV off.", "The lowest orders that were compared lie within 1 meV per magnetic atom of each other, so in this method the crystal would order only below about 10 K, if at all, unless other pairs of spins couple more strongly.", "Spins are opposed in all of the Gd–Gd pairs at 4.24 Å and in none at 5.24 Å. The spins form alternating (110) layers, 4.1 Å apart.", "This is the lowest state found from nine collinear starts. The list's distances and energies, per Gd, are from rougher runs with fewer k-points, on the structure relaxed from parallel spins. With the full k-points, and relaxed only where that promised a gain, this state lies 0.8 meV per Gd below parallel spins. Relaxing this order promised next to no gain, so its structure is the one to which the parallel start relaxed. The list leaves out further states, from −0.3 up."]}}